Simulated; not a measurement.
{"reaction": "[Ni(H₂O)₆]²⁺ + C₄H₅NO₄²⁻ ⇌ [Ni(C₄H₅NO₄)(H₂O)₃] + 3 H₂O", "what": "Binding of C₄H₅NO₄²⁻, to give Ni(II) with 1 × iminodiacetate, at a net charge of 0", "ligand": {"name": "iminodiacetate", "as_a_neutral_molecule": "C₄H₇NO₄", "SMILES_without_its_movable_protons,_and_with_its_donors_numbered": "[NH:1](CC([O-:4])=[O:5])CC([O-:2])=[O:3]"}, "about": "An equilibrium in water at 25 °C and infinite dilution, of the sort that decides what wet etches, cleans and polishes dissolve and keep in solution. A complex here has one central atom, and is given in its lowest form found, with whatever number of bound waters that has. Ions and ligands are crossed to fill series, so many of these species would really precipitate, polymerise or react further, or form too slowly to be seen, and none of that is considered.", "series": ["Binding of C₄H₅NO₄²⁻, to give M(II) with 1 × iminodiacetate, at a net charge of 0", "Binding of L, with a charge of −2, to give Ni(II) with 1 × L, at a net charge of 0", "Binding of C₄H₅NO₄²⁻, to give Ni(II) with n × iminodiacetate, at a net charge of +2 − 2n"], "method": {"solvent": "There are two models of the water, both inside a continuum. The fuller one gives each solute 12 explicit outer waters, beyond any that are bound to its centre. The other has no outer waters. The continuum has no hydrogen bonds, and hydrates small or highly charged ions too weakly, so without outer waters a reaction that neutralises charge is often too favourable by many powers of ten.", "structures": "The learned potential OrbMol-v2, with a cheap continuum and corrections from DFT, searched the number of bound waters, the donors, the protons' places, the shape and the conformation. The lowest forms were then relaxed in B3LYP-D4 by PySCF, in C-PCM water with SMD's radii, with def2-SVP on H to F, def2-TZVP on heavier atoms (less the main groups' f functions), and diffuse functions on N, chalcogens and halogens. They were ranked by their free energy in ωB97M-V, the main method, less 8 kJ/mol for each bound water, which is our estimate of its gain from outer waters. The lowest was given outer waters, as were any close second and any likely form with one or two more bound waters, which may last only among outer ones. The lowest of those was then taken, by that method and the potential's vibrations, or by DFT's own where those were in doubt. It's used in every method. The model with no outer waters uses the form from which that cluster was begun, which needn't be its own lowest. Except under its clusters, a species is described below as it is with no outer waters.", "outer_waters": "The learned potential searched about 250 arrangements of the outer waters on that form, and B3LYP-D4 relaxed the whole of the likeliest cluster in which the solute keeps its protons and ligands. Its vibrations are from one-sided differences of DFT's forces, less the potential's estimate of their anharmonic error. A solute X has the chemical potential of X(H₂O)₁₂, less that of (H₂O)₁₂ at a twelfth of the liquid's concentration. One minimum so stands for the liquid's many arrangements. Bound waters may come off as it relaxes, which leaves more than 12 outer ones, and those further ones are subtracted at water's own chemical potential. The solute's conformation isn't searched again among the waters, so it may keep an inner hydrogen bond that they would really open. A free ligand, or an ion with only water's ligands, usually has the mean of two or three independent searches. Any CCSD(T) value with outer waters is ωB97M-V's, plus what CCSD(T) changes in the reaction without them, in which each proton is for this counted as H₃O⁺ less H₂O. There is none if a species has another form among the waters.", "free_energies": "All methods share the terms for nuclear motion: a rigid rotor with B3LYP-D4's unscaled harmonic vibrations, from differences of its forces, with Grimme's free-rotor entropy for modes under about 100 cm⁻¹. Small imaginary wavenumbers, which waters' nearly free turns often give, count as real. The terms include the spin's multiplicity and the symmetry number, which for a complex and its clusters is that of its donors on the nearest ideal polyhedron, halved if it's chiral and its ligand isn't. A linear complex has the whole molecule's, if that is larger. Other forms, conformers and orbital degeneracy aren't counted. Solutes are at 1 mol/L, and water is the pure liquid.", "energies": "Final energies are single points by PySCF, in the def2-TZVPD basis with density fitting, in SMD's continuum of water at 25 °C, with SMD18's radii for Br and I and at least 2 Å for each metal. Elements past Kr have def2's scalar-relativistic core potentials, and there is no other relativity, no spin–orbit coupling and no counterpoise correction. The second continuum is C-PCM, with 1.2 times the van der Waals radii (1.32 Å for H, and at least 2.4 Å for metals) and no surface tensions. The values in a vacuum are on the same structures. There most ions with two or more negative charges don't bind their last electrons, which only the basis holds in. Open shells are unrestricted. Several fillings of the centre's open shell were tried where its levels lie close. ", "water": "With outer waters, a water molecule's chemical potential is the step from (H₂O)₁₂ to (H₂O)₁₃, by the means of about 16 searches of each. Without them, it's that of one molecule in the continuum, at 55.34 mol/L.", "properties": "Charges, spins and Wiberg's bond orders are of ωB97M-V's orbitals in SMD, in intrinsic atomic orbitals that are built on the free atoms' Hartree–Fock orbitals. The frontier levels are that calculation's too, where the lowest empty one is often a diffuse state, and the dipole is about the centre of mass.", "tests": "Of 464 species that were searched again with twice the starts, 13 came out over 14 kJ/mol lower with outer waters, which is 2.5 powers of ten in a constant, and 13 as much higher. The largest fall was 25 kJ/mol. Of 925 searches of outer waters on ions that had several, 1 ended over 25 kJ/mol above their middle one, or the lower of two. Such a stray is left out, but wouldn't be noticed in a complex with a ligand, which nearly always has only one. In 189 reactions with no outer waters, ωB97M-V/def2-QZVPPD was 2.9 kJ/mol from the main method on average (4.2% of their free energies' mean size). In 189 reactions with no outer waters, ωB97M-V by Psi4 was 0.9 kJ/mol from the main method on average (1.3% of their free energies' mean size).", "runs": "The runs below include those on rival forms, whose warnings needn't apply to the forms that are used."}, "doubts": ["Some of these results are doubtful; see the notes after them."], "results": [{"model": "with 12 outer waters", "equation": "[Ni(H₂O)₆]²⁺ + C₄H₅NO₄²⁻ ⇌ [Ni(C₄H₅NO₄)(H₂O)₃] + 3 H₂O", "known_error": "Against 553 binding constants that were measured, or follow from measured constants, ωB97M-V's values with 12 outer waters were 2.5 powers of ten off on average (50% of their mean size), with a mean error of +1.8. The other methods' average misses were: PBE0-D3(BJ) 3.3, r²SCAN-D4 2.9, CCSD(T) 2.5 (on 131). Between like-charged cases that differ only in the ion or the ligand, the 2741 changes were off by 67% of their measured mean size, and 92% of the 1754 of a power of ten or more had the right sign. Within one oxidation state, the 2708 changes were off by 67% of their measured mean size, and 92% of the 1736 of a power of ten or more had the right sign. The check of ωB97M-V, whose marks were 2 powers of ten, 50% and 85%, was missed. For the 80 with a ligand that we class, like this one, as binding by three or more donors, the mean error was +6.2, with a standard deviation of 4.0. For the 77 with this case's charges, the mean error was +2.1, with a standard deviation of 2.1. For the 43 with this ion, the mean error was +3.4, with a standard deviation of 2.5. For the 6 with this ligand, the mean error was +4.7, with a standard deviation of 1.7.", "scatter": "Independent searches of one solute's outer waters scatter by about 6 kJ/mol, which here is a standard deviation of about 1.3 in the value.", "log₁₀ K of binding": {"ωB97M-V": 13.3, "PBE0-D3(BJ)": 14.7, "r²SCAN-D4": 14.0}, "agreement": "The 3 methods agree in sign, and span 1.4, or 11% of ωB97M-V's value. They share the structures and the model of the water, whose errors aren't in that spread."}, {"model": "with no outer waters", "equation": "[Ni(H₂O)₆]²⁺ + C₄H₅NO₄²⁻ ⇌ [Ni(C₄H₅NO₄)(H₂O)₃] + 3 H₂O", "known_error": "Against 553 binding constants that were measured, or follow from measured constants, ωB97M-V's values with no outer waters were 9.3 powers of ten off on average (185% of their mean size), with a mean error of +9.3. The other methods' average misses were: PBE0-D3(BJ) 10.0, r²SCAN-D4 10.1, LC-ωPBE-D3(BJ) 10.4, CCSD(T) 9.1 (on 188). Between like-charged cases that differ only in the ion or the ligand, the 2741 changes were off by 121% of their measured mean size, and 93% of the 1754 of a power of ten or more had the right sign. Within one oxidation state, the 2708 changes were off by 120% of their measured mean size, and 93% of the 1736 of a power of ten or more had the right sign. The check of ωB97M-V, whose marks were 2 powers of ten, 50% and 85%, was missed. For the 80 with a ligand that we class, like this one, as binding by three or more donors, the mean error was +16.8, with a standard deviation of 9.9. For the 77 with this case's charges, the mean error was +10.2, with a standard deviation of 3.4. For the 43 with this ion, the mean error was +9.3, with a standard deviation of 5.4. For the 6 with this ligand, the mean error was +14.2, with a standard deviation of 4.5.", "log₁₀ K of binding": {"ωB97M-V": 22.6, "PBE0-D3(BJ)": 23.1, "r²SCAN-D4": 23.3, "LC-ωPBE-D3(BJ)": 24.7}, "agreement": "The 4 methods agree in sign, and span 2.1, or 9% of ωB97M-V's value. They share the structures and the model of the water, whose errors aren't in that spread.", "in_another_continuum": {"ωB97M-V in C-PCM": 30.3}}], "free_energy's_parts_kJ_per_mol": {"ωB97M-V energy in a vacuum": -1458.6, "ωB97M-V SMD solvation": 1370.3, "B3LYP-D4 nuclear motion, with spin and symmetry": -40.6, "total with no outer waters": -129.0, "ωB97M-V change to the model with outer waters": 52.9, "total with 12 outer waters": -76.1}, "species": [{"species": "[Ni(H₂O)₆]²⁺", "spin": "triplet", "spins_tried": ["triplet"], "ωB97M-V_⟨S²⟩": 2.003, "coordination_number": 6, "shape": "octahedral", "bonds_to_the_centre": [{"donor": "H₂O", "B3LYP-D4_lengths_Å": [2.083, 2.084, 2.085, 2.086, 2.086, 2.088], "ωB97M-V_bond_orders": [0.17, 0.17, 0.17, 0.17, 0.17, 0.16]}], "ωB97M-V_charges_e": {"Ni": 1.42, "H₂O, on average": 0.1}, "ωB97M-V_spin_on_the_centre": 1.78, "most_positive_proton": {"on": "O", "ωB97M-V_charge_e": 0.436, "B3LYP-D4_bond_length_Å": 0.972}, "ωB97M-V_levels_eV": {"highest filled": -11.33, "lowest empty": 0.349}, "ωB97M-V_dipole_D": 3.65, "ωB97M-V_SMD_solvation_energy_kJ_per_mol": -916.6, "B3LYP-D4_zero_point_energy_kJ_per_mol": 390.5, "B3LYP-D4_symmetric_stretch_of_the_bonds_to_the_centre_cm⁻¹": 361, "symmetry_number": 24, "searched": {"relaxations by the learned potential": 264, "constitutions ranked by DFT": 7, "forms that DFT began to relax": 5}, "its_clusters_with_outer_waters": [{"hydrogen_bonds_given_to_the_outer_waters": 12, "hydrogen_bonds_taken_from_them": 6, "ωB97M-V_charge_on_them_e": 0.51, "B3LYP-D4_bonds_to_the_centre_Å": {"H₂O": [2.1, 2.103, 2.104, 2.112, 2.113, 2.114]}, "ωB97M-V_chemical_potential_less_that_with_no_outer_waters_kJ_per_mol": -19.2}, {"hydrogen_bonds_given_to_the_outer_waters": 12, "hydrogen_bonds_taken_from_them": 5, "ωB97M-V_charge_on_them_e": 0.55, "B3LYP-D4_bonds_to_the_centre_Å": {"H₂O": [2.098, 2.099, 2.101, 2.102, 2.119, 2.124]}, "ωB97M-V_chemical_potential_less_that_with_no_outer_waters_kJ_per_mol": -19.9}, {"hydrogen_bonds_given_to_the_outer_waters": 12, "hydrogen_bonds_taken_from_them": 5, "ωB97M-V_charge_on_them_e": 0.56, "B3LYP-D4_bonds_to_the_centre_Å": {"H₂O": [2.079, 2.094, 2.108, 2.108, 2.121, 2.14]}, "ωB97M-V_chemical_potential_less_that_with_no_outer_waters_kJ_per_mol": -19.3}]}, {"species": "C₄H₅NO₄²⁻", "spin": "singlet", "most_positive_proton": {"on": "N", "ωB97M-V_charge_e": 0.285, "B3LYP-D4_bond_length_Å": 1.02}, "ωB97M-V_most_negative_donor's_charge_e": -0.79, "ωB97M-V_levels_eV": {"highest filled": -8.408, "lowest empty": 1.135}, "ωB97M-V_dipole_D": 6.01, "ωB97M-V_SMD_solvation_energy_kJ_per_mol": -835.2, "B3LYP-D4_zero_point_energy_kJ_per_mol": 255.0, "symmetry_number": 1, "searched": {"relaxations by the learned potential": 220, "constitutions ranked by DFT": 1, "forms that DFT began to relax": 4}, "its_clusters_with_outer_waters": [{"hydrogen_bonds_given_to_the_outer_waters": 0, "hydrogen_bonds_taken_from_them": 10, "ωB97M-V_charge_on_them_e": -0.75, "ωB97M-V_chemical_potential_less_that_with_no_outer_waters_kJ_per_mol": -25.4}, {"hydrogen_bonds_given_to_the_outer_waters": 0, "hydrogen_bonds_taken_from_them": 9, "ωB97M-V_charge_on_them_e": -0.73, "ωB97M-V_chemical_potential_less_that_with_no_outer_waters_kJ_per_mol": -24.5}, {"hydrogen_bonds_given_to_the_outer_waters": 0, "hydrogen_bonds_taken_from_them": 10, "ωB97M-V_charge_on_them_e": -0.74, "ωB97M-V_chemical_potential_less_that_with_no_outer_waters_kJ_per_mol": -27.9}]}, {"species": "[Ni(C₄H₅NO₄)(H₂O)₃]", "spin": "triplet", "spins_tried": ["triplet"], "ωB97M-V_⟨S²⟩": 2.003, "coordination_number": 6, "shape": "octahedral", "opposite_each_other": ["H₂O and amine N of C₄H₅NO₄", "H₂O and carboxyl O of C₄H₅NO₄", "H₂O and carboxyl O of C₄H₅NO₄"], "bonds_to_the_centre": [{"donor": "carboxyl O of C₄H₅NO₄", "B3LYP-D4_lengths_Å": [2.04, 2.044], "ωB97M-V_bond_orders": [0.2, 0.2]}, {"donor": "amine N of C₄H₅NO₄", "B3LYP-D4_lengths_Å": [2.091], "ωB97M-V_bond_orders": [0.21]}, {"donor": "H₂O", "B3LYP-D4_lengths_Å": [2.119, 2.125, 2.128], "ωB97M-V_bond_orders": [0.15, 0.14, 0.14]}], "ωB97M-V_charges_e": {"Ni": 1.36, "C₄H₅NO₄": -1.61, "H₂O, on average": 0.09}, "ωB97M-V_spin_on_the_centre": 1.75, "most_positive_proton": {"on": "O", "ωB97M-V_charge_e": 0.432, "B3LYP-D4_bond_length_Å": 0.971}, "ωB97M-V_levels_eV": {"highest filled": -9.442, "lowest empty": 0.575}, "ωB97M-V_dipole_D": 22.88, "ωB97M-V_SMD_solvation_energy_kJ_per_mol": -289.2, "B3LYP-D4_zero_point_energy_kJ_per_mol": 458.6, "symmetry_number": 1, "searched": {"relaxations by the learned potential": 264, "constitutions ranked by DFT": 32, "forms that DFT began to relax": 9}, "other_forms": [{"form": "[Ni(C₄H₅NO₄)(H₂O)₄]", "spin": "triplet", "shape": "octahedral", "donors": {"amine N of C₄H₅NO₄": 1, "carboxyl O of C₄H₅NO₄": 1, "H₂O": 4}, "free_energy_above_it_with_no_outer_waters_kJ_per_mol": {"ωB97M-V": 36.8, "PBE0-D3(BJ)": 33.1, "r²SCAN-D4": 32.5, "LC-ωPBE-D3(BJ)": 39.1}}], "B3LYP-D4_harmonic_wavenumbers_cm⁻¹": "43i 23i 53 54 81 81 91 105 123 134 137 154 193 223 242 263 292 315 329 333 386 431 448 457 477 501 547 551 553 577 590 591 726 730 875 919 961 969 981 1068 1138 1242 1302 1309 1353 1386 1407 1411 1448 1469 1580 1583 1584 1612 1624 3060 3061 3117 3118 3542 3749 3750 3752 3824 3824 3826", "B3LYP-D4_atoms_Å": "Ni 0.000 0.000 0.000; N 0.194 -1.639 1.284; C -0.985 -2.493 1.055; C -1.645 -2.277 -0.311; O -1.390 -1.179 -0.914; O -2.427 -3.149 -0.737; C 1.495 -2.264 0.986; C 2.023 -1.938 -0.415; O 1.532 -0.913 -0.999; O 2.930 -2.651 -0.888; H 0.193 -1.328 2.255; H -0.745 -3.560 1.180; H -1.751 -2.237 1.805; H 2.242 -1.869 1.692; H 1.461 -3.357 1.119; O -1.534 0.913 1.159; O -0.150 1.491 -1.497; O 1.371 1.216 1.077; H -2.400 0.851 0.724; H -1.406 1.860 1.334; H -0.458 2.352 -1.170; H -0.788 1.244 -2.187; H 2.281 1.072 0.771; H 1.222 2.171 0.981", "its_clusters_with_outer_waters": [{"hydrogen_bonds_given_to_the_outer_waters": 6, "hydrogen_bonds_taken_from_them": 8, "ωB97M-V_charge_on_them_e": -0.07, "B3LYP-D4_bonds_to_the_centre_Å": {"carboxyl O of C₄H₅NO₄": [2.039, 2.073], "amine N of C₄H₅NO₄": [2.111], "H₂O": [2.11, 2.131, 2.142]}, "ωB97M-V_chemical_potential_less_that_with_no_outer_waters_kJ_per_mol": -19.6}], "the_first_cluster's_B3LYP-D4_atoms_Å": "Ni 0.000 0.000 0.000; N 0.051 -1.780 1.135; C -1.272 -2.404 0.991; C -1.935 -2.089 -0.347; O -1.527 -1.028 -0.953; O -2.847 -2.818 -0.765; C 1.179 -2.596 0.649; C 1.653 -2.191 -0.744; O 1.347 -1.023 -1.139; O 2.344 -2.986 -1.421; H 0.210 -1.554 2.116; H -1.232 -3.495 1.133; H -1.936 -1.991 1.766; H 2.041 -2.442 1.316; H 0.941 -3.670 0.661; O -1.348 1.052 1.236; O 0.100 1.645 -1.368; O 1.545 0.953 1.117; H -2.289 1.113 0.903; H -1.029 1.981 1.275; H -0.523 1.607 -2.140; H 0.987 1.600 -1.793; H 2.442 0.938 0.684; H 1.323 1.899 1.216; O -3.874 1.262 0.391; H -3.840 1.055 -0.580; H -4.184 2.178 0.451; O 2.987 -5.516 -0.568; H 2.748 -4.593 -0.828; H 3.312 -5.437 0.340; O -1.314 -0.046 3.776; H -1.384 0.375 2.886; H -1.709 0.593 4.388; O 1.485 -0.199 3.700; H 0.517 -0.139 3.855; H 1.597 0.215 2.818; O 0.098 3.370 0.791; H -0.040 4.328 0.789; H 0.069 3.075 -0.145; O -3.554 0.387 -2.153; H -3.036 0.961 -2.752; H -2.863 -0.220 -1.796; O -0.797 -1.231 -3.691; H 0.124 -1.570 -3.806; H -0.983 -1.279 -2.730; O 3.946 0.950 -0.103; H 3.631 1.038 -1.035; H 4.446 1.760 0.081; O 1.767 -2.238 -4.098; H 2.320 -1.486 -4.393; H 2.089 -2.470 -3.199; O 2.577 0.924 -2.457; H 2.838 0.755 -3.387; H 2.206 0.066 -2.136; O -1.388 1.404 -3.623; H -1.102 0.473 -3.823; H -1.107 1.946 -4.375; O 3.209 0.043 -5.022; H 4.146 -0.071 -5.248; H 2.809 0.449 -5.807"}], "notes_on_the_results": {"doubts": ["C₄H₅NO₄²⁻: In a cluster with outer waters: It has an imaginary wavenumber of 103i cm⁻¹, which was counted as real, so it may not be a minimum."]}, "run_times": ["a search by a learned potential (OrbMol-v2, with a cheap continuum), with single points by B3LYP-D4 in C-PCM water in PySCF, 2 runs (3 to 19 atoms): 18 to 114 s each on 8 vCPUs (AMD EPYC, Intel Xeon).", "relaxation of the likeliest forms by B3LYP-D4 in C-PCM water, in PySCF, 2 runs (14 to 19 atoms): 121 to 481 s each on 8 vCPUs (AMD EPYC).", "a search by a learned potential (OrbMol-v2, with a cheap continuum), with single points and forces by B3LYP-D4 in C-PCM water in PySCF (19 atoms): 189 s on 8 vCPUs (AMD EPYC).", "relaxation of the likeliest forms by B3LYP-D4 in C-PCM water, in PySCF (3 atoms): 17 s on 4 vCPUs (AMD EPYC).", "vibrations by B3LYP-D4 in C-PCM water, in PySCF, 2 runs (3 to 14 atoms): 5 to 502 s each on 4 vCPUs (AMD EPYC, Intel Xeon).", "def2-TZVPD single points in PySCF, in four functionals in SMD water, and in ωB97M-V also in C-PCM and a vacuum, 10 runs (3 to 24 atoms): 11 to 2,033 s each on 4 vCPUs (AMD EPYC, Intel Xeon).", "vibrations by B3LYP-D4 in C-PCM water, in PySCF, 2 runs (19 to 24 atoms): 258 to 1,126 s each on 16 vCPUs (AMD EPYC).", "a search of outer waters by a learned potential (OrbMol-v2, with a cheap continuum), 7 runs (50 to 60 atoms): 633 to 1,414 s each on 32 vCPUs (AMD EPYC, Intel Xeon).", "relaxation with outer waters by B3LYP-D4 in C-PCM water, in PySCF, 6 runs (50 to 55 atoms): 590 to 1,260 s each on 16 vCPUs (AMD EPYC, Intel Xeon).", "vibrations with outer waters by B3LYP-D4 in C-PCM water, in PySCF, 20 runs (50 to 60 atoms): 1,237 to 2,686 s each on 32 vCPUs (AMD EPYC, Intel Xeon).", "def2-TZVPD single points in PySCF, in three functionals in SMD water, 6 runs (50 to 55 atoms): 901 to 1,486 s each on 16 vCPUs (AMD EPYC, Intel Xeon).", "a search by a learned potential (OrbMol-v2, with a cheap continuum), with single points by B3LYP-D4 in C-PCM water in PySCF (14 atoms): 112 s on 16 vCPUs (AMD EPYC).", "a search by a learned potential (OrbMol-v2, with a cheap continuum), with single points and forces by B3LYP-D4 in C-PCM water in PySCF (30 atoms): 1,467 s on 16 vCPUs (AMD EPYC).", "relaxation of the likeliest forms by B3LYP-D4 in C-PCM water, in PySCF (30 atoms): 1,486 s on 16 vCPUs (Intel Xeon).", "def2-TZVPD single points in PySCF, in four functionals in SMD water, and in ωB97M-V also in C-PCM and a vacuum, 2 runs (27 atoms): 969 to 1,786 s each on 8 vCPUs (AMD EPYC).", "vibrations by B3LYP-D4 in C-PCM water, in PySCF (27 atoms): 717 s on 32 vCPUs (Intel Xeon).", "relaxation with outer waters by B3LYP-D4 in C-PCM water, in PySCF (60 atoms): 1,842 s on 32 vCPUs (AMD EPYC).", "def2-TZVPD single points in PySCF, in three functionals in SMD water (60 atoms): 1,601 s on 32 vCPUs (Intel Xeon)."]}